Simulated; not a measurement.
{"series": "One S atom in each repeat of the asymmetric 70° boundary (10 -6 -4 1)/(8 -6 -2 -9) of Ru (hcp)", "what_changes": "its site, of which the three lowest are chosen and the rest sampled", "about": "These values are gathered from the members' own records, and the series may have further members that aren't given here. A pair of members is compared in the methods that have both. The methods disagree on it if two put it in opposite orders, each by more than any stated margin, and it's otherwise too close to tell if one is within that margin. Signs are counted likewise. A percentage is null where the mean size is within the margin. Agreement between methods doesn't show that they're right.", "quantities": [{"quantity": "the added specific resistance at 300 K, in fΩ m²", "methods_and_checks": ["Plane-wave DFT, of one flat boundary in a small repeat, which r²SCAN relaxed from learned potentials' proposals. Clean, it has about 0.76 fΩ m² in r²SCAN. A resistance is from the Landauer transmission, and leaves out the perfect crystals' ballistic one. We found no usable measurement of what a known amount of an impurity adds to a boundary's resistance. On elemental metals' clean boundaries this method missed its lab check, as in earlier studies, since real polycrystals resisted up to several times as much. These energies haven't been compared with measurements."], "members": [{"member": "number 1 of a learned potential's 76 sites", "r²SCAN": 0.032, "PBEsol": 0.032, "LAK": 0.034}, {"member": "number 2 of a learned potential's 76 sites", "note": "The host has changed its form, which the added resistance includes. With the guests taken out again, r²SCAN relaxes it to 0.50 eV a repeat above the clean form, where it has 0.769 fΩ m² against the clean form's 0.76.", "r²SCAN": 0.033, "PBEsol": 0.032, "LAK": 0.034}, {"member": "number 3 of a learned potential's 76 sites", "r²SCAN": 0.023, "PBEsol": 0.019, "LAK": 0.028}, {"member": "number 11 of a learned potential's 76 sites", "r²SCAN": 0.062, "PBEsol": 0.06, "LAK": 0.066}, {"member": "number 25 of a learned potential's 76 sites", "r²SCAN": 0.095, "PBEsol": 0.096, "LAK": 0.096}, {"member": "number 40 of a learned potential's 76 sites", "r²SCAN": 0.093, "PBEsol": 0.092, "LAK": 0.095}, {"member": "number 55 of a learned potential's 76 sites", "r²SCAN": 0.125, "PBEsol": 0.121, "LAK": 0.132}, {"member": "number 69 of a learned potential's 76 sites", "r²SCAN": 0.133, "PBEsol": 0.133, "LAK": 0.134}], "agreement": {"margin": 0.01, "all methods": {"on_each_member's_sign": {"agree": 8, "disagree": 0}, "on_each_pair's_order": {"agree": 23, "disagree": 0, "too_close_to_tell": 5}}, "PBEsol against r²SCAN": {"on_each_member's_sign": {"agree": 8, "disagree": 0}, "on_each_pair's_order": {"agree": 23, "disagree": 0, "too_close_to_tell": 5}, "mean_difference": -0.00138, "mean_absolute_difference_as_percent_of_the_mean_size": 2.2, "mean_absolute_difference_in_changes_between_members_as_percent_of_their_mean_size": 4.2}, "LAK against r²SCAN": {"on_each_member's_sign": {"agree": 8, "disagree": 0}, "on_each_pair's_order": {"agree": 23, "disagree": 0, "too_close_to_tell": 5}, "mean_difference": 0.00288, "mean_absolute_difference_as_percent_of_the_mean_size": 3.9, "mean_absolute_difference_in_changes_between_members_as_percent_of_their_mean_size": 4.9}}}, {"quantity": "the segregation energy from the bulk, in eV for each guest, which favours the boundary if negative", "methods_and_checks": ["Plane-wave DFT, of one flat boundary in a small repeat, which r²SCAN relaxed from learned potentials' proposals. Clean, it has about 0.76 fΩ m² in r²SCAN. A resistance is from the Landauer transmission, and leaves out the perfect crystals' ballistic one. We found no usable measurement of what a known amount of an impurity adds to a boundary's resistance. On elemental metals' clean boundaries this method missed its lab check, as in earlier studies, since real polycrystals resisted up to several times as much. These energies haven't been compared with measurements."], "members": [{"member": "number 1 of a learned potential's 76 sites", "r²SCAN": -3.05, "PBEsol": -3.03, "RPBE": -2.8}, {"member": "number 2 of a learned potential's 76 sites", "note": "The host has changed its form, which the added resistance includes. With the guests taken out again, r²SCAN relaxes it to 0.50 eV a repeat above the clean form, where it has 0.769 fΩ m² against the clean form's 0.76.", "r²SCAN": -2.77, "PBEsol": -2.77, "RPBE": -2.57}, {"member": "number 3 of a learned potential's 76 sites", "r²SCAN": -2.73, "PBEsol": -2.79, "RPBE": -2.53}, {"member": "number 11 of a learned potential's 76 sites", "r²SCAN": -2.63, "PBEsol": -2.56, "RPBE": -2.39}, {"member": "number 25 of a learned potential's 76 sites", "r²SCAN": -1.95, "PBEsol": -1.77, "RPBE": -1.77}, {"member": "number 40 of a learned potential's 76 sites", "r²SCAN": -1.03, "PBEsol": -0.92, "RPBE": -0.92}, {"member": "number 55 of a learned potential's 76 sites", "r²SCAN": -1.11, "PBEsol": -0.87, "RPBE": -0.94}, {"member": "number 69 of a learned potential's 76 sites", "r²SCAN": 0.04, "PBEsol": 0.22, "RPBE": 0.1}], "agreement": {"margin": 0.1, "all methods": {"on_each_member's_sign": {"agree": 7, "disagree": 0, "too_close_to_tell": 1}, "on_each_pair's_order": {"agree": 25, "disagree": 0, "too_close_to_tell": 3}}, "PBEsol against r²SCAN": {"on_each_member's_sign": {"agree": 7, "disagree": 0, "too_close_to_tell": 1}, "on_each_pair's_order": {"agree": 25, "disagree": 0, "too_close_to_tell": 3}, "mean_difference": 0.0925, "mean_absolute_difference_as_percent_of_the_mean_size": 5.6, "mean_absolute_difference_in_changes_between_members_as_percent_of_their_mean_size": 9.8}, "RPBE against r²SCAN": {"on_each_member's_sign": {"agree": 7, "disagree": 0, "too_close_to_tell": 1}, "on_each_pair's_order": {"agree": 25, "disagree": 0, "too_close_to_tell": 3}, "mean_difference": 0.176, "mean_absolute_difference_as_percent_of_the_mean_size": 9.2, "mean_absolute_difference_in_changes_between_members_as_percent_of_their_mean_size": 5.8}}}]}